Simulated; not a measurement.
{"subject": "A step of wet etching: the Si–N bond of Si(NHSiH₃)₂(NH₂)–NHSiH₃, attacked in water by water, helped by H₃PO₄, with 3 further water molecules", "context": "The cluster is a free molecule that stands for one site of silicon nitride, with no lattice to hold it. The etchant is met in hot phosphoric acid. Clusters and etchants are crossed systematically, so this needn't be a workable etch, and one step's rate isn't a film's etch rate.", "cluster_smiles": "N[Si:1](N[SiH3])(N[SiH3])[NH:2][SiH3]", "etchant_smiles": "[OH2:3].OP(O)(O)=O", "numbered_atoms": "1 is the centre, 2 leaves it, and 3 or an atom like it attacks. Protons on N, O, S and halogens are free to move, so the names are of the starting forms.", "total_charge": 0, "method": {"search": "A learned potential (OrbMol-v2), with a correction for the solvent that we fitted to DFT, searched at random for the complexes, intermediates and saddles, with protons passing directly or by way of the other molecules. It kept only paths on which the named etchant breaks the named bond, though a water may bind the centre too, and which leave the cluster's other bonds whole. So an attack by another of the molecules, on another bond or on a capping group may be faster. Most of that search ran on a quicker network that we taught to copy the potential, which then refined the lowest. All structures are closed shells, so no path by way of radicals, or of the solid's own electrons and holes, was searched.", "structures_and_vibrations": "B3LYP-D4 in PySCF, in a C-PCM continuum of water with SMD's radii (but at least 2 Å for metals), then converged the lowest candidates, followed each saddle downhill to both its ends by relaxations in short steps, and gave the vibrations, by differences of its forces. Its basis is def2-SVP on H to F, and def2-TZVP on heavier atoms without the main groups' f functions, with diffuse functions on N, chalcogens and halogens. Every structure, vibration and energy here is from DFT or beyond. ", "energies": "Final energies are single points by PySCF, in the def2-TZVPD basis with density fitting, in SMD's continuum of water at 25 °C, with SMD18's radii for Br and I and at least 2 Å for each metal. Elements past Kr have def2's scalar-relativistic core potentials, and there is no other relativity, no spin–orbit coupling and no counterpoise correction. The second continuum is C-PCM, with 1.2 times the van der Waals radii (1.32 Å for H, and at least 2.4 Å for metals) and no surface tensions. The values in a vacuum are on the same structures. There most ions with two or more negative charges don't bind their last electrons, which only the basis holds in. CCSD(T) is a composite estimate of its basis limit in a vacuum, with ωB97M-V's solvation energy added: Hartree–Fock in quadruple zeta, MP2's correlation extrapolated from triple and quadruple zeta (both by PySCF), and Psi4's DLPNO-CCSD(T) less its local MP2 in triple zeta, with its normal cut-offs, but for a tight one on pairs and looser ones on triples. The bases are jun-cc-pV(n+d)Z for H, B to F and Al to Cl, cc-pwCVnZ for the d block, and aug-cc-pwCVnZ less its highest diffuse shell for the heavier p block, with core potentials from Cu on. The d block's outer cores and the heavier p block's d shells are correlated, and other cores are frozen. On 14 small reactions of ours, the local approximation was 0.014 eV (0.6% of their mean size) from canonical CCSD(T) on average, and at most 0.04 eV (3%), and bound every complex a little too weakly.", "charges_and_bond_orders": "Charges, Wiberg's bond orders (both in intrinsic atomic orbitals) and frontier levels are ωB97M-V's in SMD. Atoms are numbered by their lines in that point's own structure, and angles are in degrees.", "free_energies": "A free energy adds to each method's energy the zero-point and thermal terms of a rigid rotor and harmonic oscillator, with Grimme's free-rotor entropy for soft modes, at 1 mol/L. Each state is the lowest arrangement that was found for it, with no symmetry number or entropy of conformers, so values are for one bond. Changes of conformer and of hydrogen bonds, the moves of protons away from an intermediate's centre or within the reactants' and products' complexes, and a metal's uptake of water are all taken to be fast.", "barriers_and_rates": "The barrier is the largest rise in free energy along the path, from the separate reactants, their complex, or any intermediate that is reached before that rise's top. B3LYP-D4, with estimated thermal terms, judges which minima off the path are so reached. But where such a minimum seemed deep enough to raise the barrier, and its way in lay within about 30 kJ/mol of that top, ωB97M-V at 25 °C settles it for all methods. Every method's barrier is along the path that is lowest by ωB97M-V, which needn't be its own lowest. Rates are Eyring's, with no tunnelling or recrossing. The continuum is that of pure water at 25 °C at every temperature, which is a rough stand-in for a hot or concentrated bath, and its own entropy is counted in the energy. Bringing molecules together costs a gas's entropy here, so a barrier from the separate reactants probably grows too fast with temperature, by roughly 15 kJ/mol in 100 K, and these rates give no reliable activation energy. One sort of minimum off the path doesn't count towards the barrier: one with another of the molecules on its centre, if breaking the named bond from there was found to be clearly easier than returning to the path."}, "known_errors": "These calculations missed their check against measurements, in every method. On 31 measured rates of molecules in water, ωB97M-V's barriers are 13 kJ/mol (17%) off on average, which is over a hundredfold in rate. It orders 49 of 53 clearly different pairs of molecules' rates rightly, but its differences are about as far off as the measured ones are large. Against 19 etch rates of Si, Ge and their compounds, each taken as one site's barrier, it's 27 kJ/mol (30%) off, and orders only 16 of 21 clear pairs rightly, so it doesn't predict selectivities. Its 22 activation energies are 30 kJ/mol (51%) too low on average. No molecule tested an oxidation, fluoride's attack on Si, or any bond of Si or Ge but Si–O, and nothing tested HfO₂, ZrO₂, a low-k film or any III–V compound but AlN. For Si–N bonds, ωB97M-V's barriers are 38 kJ/mol (40%) too low on average against six etch rates of silicon nitride, and they wrongly make it faster than silica in dilute HF. Water's own path also runs in such a bath, so a barrier above water's doesn't mean that this etchant slows the step. In our own tests, three new searches in place of the one, with an earlier and less thorough way of following them up, moved 102 barriers by 4 kJ/mol (6%) on average, 13 of them by over 10, and by at most 26. Converging and vibrating the structures again in a triple-zeta basis on every atom moved 21 smaller cases' barriers by 1.2 kJ/mol (1.4%) on average, and by at most 4. The forces leave out the grid's response. Adding it, on a finer grid, moved 34 structures' free energies by 0.3 kJ/mol on average (0.4% of a typical barrier), and by at most 3.", "separate_reactants": {"about": "The zero of every level is the cluster alone at 1 mol/L, and the etchant together with its waters at 1 mol/L, each in the continuum.", "cluster": {"centre": "Si2", "centre's_charge": 1.76, "centre's_neighbours": [{"atoms": "Si2–N7", "group": "NH(Si), which leaves", "length_ang": 1.724, "bond_order": 0.75, "charge": -1.2, "hydrogen_bonds_accepted": 0}, {"atoms": "Si2–N1", "group": "NH₂", "length_ang": 1.716, "bond_order": 0.82, "charge": -1.05, "hydrogen_bonds_accepted": 0, "angle_from_the_leaving_atom": 110}, {"atoms": "Si2–N3", "group": "NH(Si)", "length_ang": 1.729, "bond_order": 0.73, "charge": -1.2, "hydrogen_bonds_accepted": 0, "angle_from_the_leaving_atom": 106}, {"atoms": "Si2–N5", "group": "NH(Si)", "length_ang": 1.72, "bond_order": 0.76, "charge": -1.19, "hydrogen_bonds_accepted": 0, "angle_from_the_leaving_atom": 109}], "highest_filled_eV": -9.426, "lowest_empty_eV": 0.859}, "etchant_with_its_waters": {"molecules": "H₃PO₄ + 4 H₂O", "highest_filled_eV": -11.133}}, "mechanism": "associative: the centre takes a new group, and the bond breaks afterwards", "lowest_path_found": [{"point": "the reactants' complex", "molecules": "Si₄H₁₅N₄⁺ + H₂PO₄⁻ + 4 H₂O", "free_energy_at_25_C_kJ_per_mol": {"ωB97M-V": -0.4, "PBE0-D3(BJ)": -7.6, "r²SCAN-D4": -5.6, "LC-ωPBE-D3(BJ)": -4.2, "ωB97M-V in C-PCM": 3.8}, "energy_without_thermal_terms_by_ωB97M-V_kJ_per_mol": -69.1, "centre": "Si2", "centre's_charge": 1.77, "centre's_neighbours": [{"atoms": "Si2–N7", "group": "NH(Si), which leaves", "length_ang": 1.701, "bond_order": 0.81, "charge": -1.19, "hydrogen_bonds_accepted": 0}, {"atoms": "Si2–N1", "group": "NH₃", "length_ang": 1.826, "bond_order": 0.57, "charge": -0.8, "hydrogen_bonds_accepted": 0, "angle_from_the_leaving_atom": 106}, {"atoms": "Si2–N3", "group": "NH(Si)", "length_ang": 1.691, "bond_order": 0.83, "charge": -1.2, "hydrogen_bonds_accepted": 0, "angle_from_the_leaving_atom": 113}, {"atoms": "Si2–N5", "group": "NH(Si)", "length_ang": 1.699, "bond_order": 0.82, "charge": -1.19, "hydrogen_bonds_accepted": 0, "angle_from_the_leaving_atom": 112}]}, {"point": "saddle 1", "what": "Between the two ends of its descents, Si2–O15 forms.", "unstable_mode_per_cm": "90i", "that_mode_mostly_changes": ["Si2–O15"], "free_energy_at_25_C_kJ_per_mol": {"ωB97M-V": 32.6, "PBE0-D3(BJ)": 32.6, "r²SCAN-D4": 31.8, "LC-ωPBE-D3(BJ)": 30.9, "ωB97M-V in C-PCM": 41.7}, "energy_without_thermal_terms_by_ωB97M-V_kJ_per_mol": -48.3, "centre": "Si2", "centre's_charge": 1.72, "centre's_neighbours": [{"atoms": "Si2–N7", "group": "NH(Si), which leaves", "length_ang": 1.712, "bond_order": 0.79, "charge": -1.18, "hydrogen_bonds_accepted": 0}, {"atoms": "Si2–N1", "group": "NH₃", "length_ang": 1.911, "bond_order": 0.5, "charge": -0.76, "hydrogen_bonds_accepted": 0, "angle_from_the_leaving_atom": 97}, {"atoms": "Si2–N3", "group": "NH(Si)", "length_ang": 1.712, "bond_order": 0.82, "charge": -1.17, "hydrogen_bonds_accepted": 0, "angle_from_the_leaving_atom": 120}, {"atoms": "Si2–N5", "group": "NH(Si)", "length_ang": 1.728, "bond_order": 0.78, "charge": -1.17, "hydrogen_bonds_accepted": 1, "angle_from_the_leaving_atom": 115}, {"atoms": "Si2–O15", "group": "OH₂", "length_ang": 2.317, "bond_order": 0.2, "charge": -0.73, "hydrogen_bonds_accepted": 0, "angle_from_the_leaving_atom": 86}]}, {"point": "intermediate 1", "what": "an adduct", "molecules": "Si₄H₁₇N₄O⁺ + H₂PO₄⁻ + 3 H₂O", "free_energy_at_25_C_kJ_per_mol": {"ωB97M-V": 18.0, "PBE0-D3(BJ)": 13.5, "r²SCAN-D4": 8.7, "LC-ωPBE-D3(BJ)": 12.6, "ωB97M-V in C-PCM": 26.1}, "energy_without_thermal_terms_by_ωB97M-V_kJ_per_mol": -65.8, "centre": "Si2", "centre's_charge": 1.71, "centre's_neighbours": [{"atoms": "Si2–N7", "group": "NH(Si), which leaves", "length_ang": 1.773, "bond_order": 0.69, "charge": -1.15, "hydrogen_bonds_accepted": 1}, {"atoms": "Si2–N1", "group": "NH₃", "length_ang": 2.014, "bond_order": 0.42, "charge": -0.76, "hydrogen_bonds_accepted": 0, "angle_from_the_leaving_atom": 90}, {"atoms": "Si2–N3", "group": "NH(Si)", "length_ang": 1.73, "bond_order": 0.78, "charge": -1.17, "hydrogen_bonds_accepted": 0, "angle_from_the_leaving_atom": 119}, {"atoms": "Si2–N5", "group": "NH(Si)", "length_ang": 1.727, "bond_order": 0.79, "charge": -1.17, "hydrogen_bonds_accepted": 0, "angle_from_the_leaving_atom": 116}, {"atoms": "Si2–O17", "group": "OH₂", "length_ang": 1.873, "bond_order": 0.43, "charge": -0.71, "hydrogen_bonds_accepted": 0, "angle_from_the_leaving_atom": 90}]}, {"point": "saddle 2", "what": "Between the two ends of its descents, H36 moves from O13 to N7 and H41 moves from O17 to O14.", "unstable_mode_per_cm": "908i", "that_mode_mostly_changes": ["O13–H36", "N7–H36"], "free_energy_at_25_C_kJ_per_mol": {"ωB97M-V": 29.9, "PBE0-D3(BJ)": 18.1, "r²SCAN-D4": 10.6, "LC-ωPBE-D3(BJ)": 18.8, "ωB97M-V in C-PCM": 43.2}, "energy_without_thermal_terms_by_ωB97M-V_kJ_per_mol": -46.2, "centre": "Si2", "centre's_charge": 1.71, "centre's_neighbours": [{"atoms": "Si2–N7", "group": "NH₂(Si), which leaves", "length_ang": 1.819, "bond_order": 0.61, "charge": -1.05, "hydrogen_bonds_accepted": 0}, {"atoms": "Si2–N1", "group": "NH₃", "length_ang": 2.011, "bond_order": 0.43, "charge": -0.76, "hydrogen_bonds_accepted": 0, "angle_from_the_leaving_atom": 89}, {"atoms": "Si2–N3", "group": "NH(Si)", "length_ang": 1.723, "bond_order": 0.8, "charge": -1.17, "hydrogen_bonds_accepted": 0, "angle_from_the_leaving_atom": 117}, {"atoms": "Si2–N5", "group": "NH(Si)", "length_ang": 1.72, "bond_order": 0.81, "charge": -1.17, "hydrogen_bonds_accepted": 0, "angle_from_the_leaving_atom": 115}, {"atoms": "Si2–O17", "group": "OH₂", "length_ang": 1.841, "bond_order": 0.46, "charge": -0.72, "hydrogen_bonds_accepted": 0, "angle_from_the_leaving_atom": 89}], "other_changing_bonds": [{"atoms": "N7–H36", "length_ang": 1.264, "bond_order": 0.44}, {"atoms": "O13–H36", "length_ang": 1.243, "bond_order": 0.39}, {"atoms": "O14–H41", "length_ang": 1.461, "bond_order": 0.22}, {"atoms": "O17–H41", "length_ang": 1.045, "bond_order": 0.61}]}, {"point": "intermediate 2", "what": "an adduct", "molecules": "Si₄H₁₇N₄O⁺ + H₂PO₄⁻ + 3 H₂O", "free_energy_at_25_C_kJ_per_mol": {"ωB97M-V": -10.2, "PBE0-D3(BJ)": -11.5, "r²SCAN-D4": -16.1, "LC-ωPBE-D3(BJ)": -16.1, "ωB97M-V in C-PCM": 4.4}, "energy_without_thermal_terms_by_ωB97M-V_kJ_per_mol": -94.5, "centre": "Si2", "centre's_charge": 1.73, "centre's_neighbours": [{"atoms": "Si2–N7", "group": "NH₂(Si), which leaves", "length_ang": 2.013, "bond_order": 0.42, "charge": -0.93, "hydrogen_bonds_accepted": 0}, {"atoms": "Si2–N1", "group": "NH₃", "length_ang": 2.008, "bond_order": 0.42, "charge": -0.76, "hydrogen_bonds_accepted": 0, "angle_from_the_leaving_atom": 178}, {"atoms": "Si2–N3", "group": "NH(Si)", "length_ang": 1.743, "bond_order": 0.71, "charge": -1.19, "hydrogen_bonds_accepted": 0, "angle_from_the_leaving_atom": 90}, {"atoms": "Si2–N5", "group": "NH(Si)", "length_ang": 1.724, "bond_order": 0.8, "charge": -1.16, "hydrogen_bonds_accepted": 0, "angle_from_the_leaving_atom": 90}, {"atoms": "Si2–O15", "group": "OH", "length_ang": 1.655, "bond_order": 0.74, "charge": -0.9, "hydrogen_bonds_accepted": 1, "angle_from_the_leaving_atom": 91}]}, {"point": "saddle 3", "what": "Between the two ends of its descents, Si2–N7 breaks.", "unstable_mode_per_cm": "132i", "that_mode_mostly_changes": ["Si2–N7"], "free_energy_at_25_C_kJ_per_mol": {"ωB97M-V": -6.3, "PBE0-D3(BJ)": -5.2, "r²SCAN-D4": -11.5, "LC-ωPBE-D3(BJ)": -7.8, "ωB97M-V in C-PCM": 6.3}, "energy_without_thermal_terms_by_ωB97M-V_kJ_per_mol": -80.3, "centre": "Si2", "centre's_charge": 1.78, "centre's_neighbours": [{"atoms": "Si2–N7", "group": "NH₂(Si), which leaves", "length_ang": 2.536, "bond_order": 0.17, "charge": -0.98, "hydrogen_bonds_accepted": 0}, {"atoms": "Si2–N1", "group": "NH₃", "length_ang": 1.913, "bond_order": 0.48, "charge": -0.76, "hydrogen_bonds_accepted": 0, "angle_from_the_leaving_atom": 175}, {"atoms": "Si2–N3", "group": "NH(Si)", "length_ang": 1.708, "bond_order": 0.78, "charge": -1.19, "hydrogen_bonds_accepted": 0, "angle_from_the_leaving_atom": 86}, {"atoms": "Si2–N5", "group": "NH(Si)", "length_ang": 1.705, "bond_order": 0.82, "charge": -1.17, "hydrogen_bonds_accepted": 0, "angle_from_the_leaving_atom": 83}, {"atoms": "Si2–O15", "group": "OH", "length_ang": 1.627, "bond_order": 0.8, "charge": -0.89, "hydrogen_bonds_accepted": 1, "angle_from_the_leaving_atom": 83}]}, {"point": "the products' complex", "molecules": "Si₃H₁₂N₃O⁺ + H₂PO₄⁻ + SiH₅N + 3 H₂O", "free_energy_at_25_C_kJ_per_mol": {"ωB97M-V": -32.9, "PBE0-D3(BJ)": -42.2, "r²SCAN-D4": -44.3, "LC-ωPBE-D3(BJ)": -38.5, "ωB97M-V in C-PCM": -29.8}, "energy_without_thermal_terms_by_ωB97M-V_kJ_per_mol": -96.0, "centre": "Si2", "centre's_charge": 1.82, "centre's_neighbours": [{"atoms": "Si2–N7", "group": "NH₂(Si), which leaves", "length_ang": 3.707, "bond_order": 0, "charge": -1.01, "hydrogen_bonds_accepted": 1}, {"atoms": "Si2–N1", "group": "NH₃", "length_ang": 1.817, "bond_order": 0.57, "charge": -0.81, "hydrogen_bonds_accepted": 0}, {"atoms": "Si2–N3", "group": "NH(Si)", "length_ang": 1.688, "bond_order": 0.84, "charge": -1.2, "hydrogen_bonds_accepted": 0}, {"atoms": "Si2–N5", "group": "NH(Si)", "length_ang": 1.699, "bond_order": 0.81, "charge": -1.19, "hydrogen_bonds_accepted": 0}, {"atoms": "Si2–O15", "group": "OH", "length_ang": 1.628, "bond_order": 0.79, "charge": -0.89, "hydrogen_bonds_accepted": 1}]}], "barrier": {"at_25_C_kJ_per_mol": {"ωB97M-V": 33.0, "PBE0-D3(BJ)": 40.2, "r²SCAN-D4": 37.4, "LC-ωPBE-D3(BJ)": 35.1, "ωB97M-V in C-PCM": 43.2}, "range_over_the_methods_kJ_per_mol": 10.2, "that_range_as_percent_of_ωB97M-V's_barrier": 31, "by_ωB97M-V_it_runs": "from the reactants' complex to saddle 1", "its_parts_by_ωB97M-V_kJ_per_mol": {"energy_in_a_vacuum": 62.7, "the_continuum": -41.9, "zero_point_energy": 6.4, "thermal_enthalpy": -3.5, "minus_T_times_entropy": 9.3}, "the_same_rise_by_the_structures'_B3LYP-D4_kJ_per_mol": 45.4}, "rates": [{"celsius": 25, "barrier_by_ωB97M-V_kJ_per_mol": 33.0, "log10_of_the_rate_per_second_with_1_mol_per_L_of_etchant": {"ωB97M-V": 7.0, "PBE0-D3(BJ)": 5.8, "r²SCAN-D4": 6.2, "LC-ωPBE-D3(BJ)": 6.6, "ωB97M-V in C-PCM": 5.2}, "log10_of_the_dilute_rate_constant_from_the_separate_reactants_by_ωB97M-V_L_per_mol_s": 7.1}, {"celsius": 80, "barrier_by_ωB97M-V_kJ_per_mol": 44.5, "log10_of_the_rate_per_second_with_1_mol_per_L_of_etchant": {"ωB97M-V": 6.3, "PBE0-D3(BJ)": 6.3, "r²SCAN-D4": 6.4, "LC-ωPBE-D3(BJ)": 6.5, "ωB97M-V in C-PCM": 4.6}}, {"celsius": 160, "barrier_by_ωB97M-V_kJ_per_mol": 61.9, "log10_of_the_rate_per_second_with_1_mol_per_L_of_etchant": {"ωB97M-V": 5.5, "PBE0-D3(BJ)": 5.5, "r²SCAN-D4": 5.6, "LC-ωPBE-D3(BJ)": 5.7, "ωB97M-V in C-PCM": 3.9}}], "another_path": {"mechanism": "associative: the centre takes a new group, and the bond breaks afterwards", "points": ["the reactants' complex", {"point": "saddle 4", "what": "Between the two ends of its descents, Si2–O15 forms and H37 moves from O15 to O12.", "unstable_mode_per_cm": "412i", "that_mode_mostly_changes": ["O12–H37", "O15–H37"], "free_energy_at_25_C_kJ_per_mol": {"ωB97M-V": 33.3, "PBE0-D3(BJ)": 27.4, "r²SCAN-D4": 24.5, "LC-ωPBE-D3(BJ)": 26.0, "ωB97M-V in C-PCM": 55.1}, "energy_without_thermal_terms_by_ωB97M-V_kJ_per_mol": -43.5, "centre": "Si2", "centre's_charge": 1.7, "centre's_neighbours": [{"atoms": "Si2–N7", "group": "NH(Si), which leaves", "length_ang": 1.736, "bond_order": 0.78, "charge": -1.17, "hydrogen_bonds_accepted": 0}, {"atoms": "Si2–N1", "group": "NH₃", "length_ang": 1.972, "bond_order": 0.46, "charge": -0.75, "hydrogen_bonds_accepted": 0, "angle_from_the_leaving_atom": 91}, {"atoms": "Si2–N3", "group": "NH(Si)", "length_ang": 1.731, "bond_order": 0.78, "charge": -1.18, "hydrogen_bonds_accepted": 0, "angle_from_the_leaving_atom": 124}, {"atoms": "Si2–N5", "group": "NH(Si)", "length_ang": 1.758, "bond_order": 0.71, "charge": -1.16, "hydrogen_bonds_accepted": 1, "angle_from_the_leaving_atom": 118}, {"atoms": "Si2–O15", "group": "OH₂", "length_ang": 1.935, "bond_order": 0.4, "charge": -0.73, "hydrogen_bonds_accepted": 1, "angle_from_the_leaving_atom": 89}], "other_changing_bonds": [{"atoms": "O12–H37", "length_ang": 1.257, "bond_order": 0.37}, {"atoms": "O15–H37", "length_ang": 1.159, "bond_order": 0.47}]}, {"point": "intermediate 3", "what": "an adduct", "molecules": "Si₄H₁₆N₄O + H₃PO₄ + 3 H₂O", "free_energy_at_25_C_kJ_per_mol": {"ωB97M-V": 10.4, "PBE0-D3(BJ)": 8.5, "r²SCAN-D4": 1.1, "LC-ωPBE-D3(BJ)": 6.3, "ωB97M-V in C-PCM": 17.2}, "energy_without_thermal_terms_by_ωB97M-V_kJ_per_mol": -71.8, "centre": "Si2", "centre's_charge": 1.71, "centre's_neighbours": [{"atoms": "Si2–N7", "group": "NH(Si), which leaves", "length_ang": 1.795, "bond_order": 0.65, "charge": -1.13, "hydrogen_bonds_accepted": 1}, {"atoms": "Si2–N1", "group": "NH₃", "length_ang": 2.114, "bond_order": 0.36, "charge": -0.77, "hydrogen_bonds_accepted": 0, "angle_from_the_leaving_atom": 86}, {"atoms": "Si2–N3", "group": "NH(Si)", "length_ang": 1.737, "bond_order": 0.77, "charge": -1.17, "hydrogen_bonds_accepted": 0, "angle_from_the_leaving_atom": 121}, {"atoms": "Si2–N5", "group": "NH(Si)", "length_ang": 1.74, "bond_order": 0.75, "charge": -1.17, "hydrogen_bonds_accepted": 0, "angle_from_the_leaving_atom": 115}, {"atoms": "Si2–O17", "group": "OH", "length_ang": 1.735, "bond_order": 0.58, "charge": -0.9, "hydrogen_bonds_accepted": 1, "angle_from_the_leaving_atom": 93}]}, {"point": "saddle 5", "what": "Between the two ends of its descents, H36 moves from O13 to N7.", "unstable_mode_per_cm": "499i", "that_mode_mostly_changes": ["N7–H36", "O13–H36"], "free_energy_at_25_C_kJ_per_mol": {"ωB97M-V": 9.4, "PBE0-D3(BJ)": 5.2, "r²SCAN-D4": -2.9, "LC-ωPBE-D3(BJ)": 3.4, "ωB97M-V in C-PCM": 17.2}, "energy_without_thermal_terms_by_ωB97M-V_kJ_per_mol": -68.3, "note": "By ωB97M-V, with the thermal terms, it lies under a neighbouring minimum, and so is no barrier from that side.", "centre": "Si2", "centre's_charge": 1.71, "centre's_neighbours": [{"atoms": "Si2–N7", "group": "NH(Si), which leaves", "length_ang": 1.813, "bond_order": 0.62, "charge": -1.09, "hydrogen_bonds_accepted": 1}, {"atoms": "Si2–N1", "group": "NH₃", "length_ang": 2.106, "bond_order": 0.36, "charge": -0.77, "hydrogen_bonds_accepted": 0, "angle_from_the_leaving_atom": 86}, {"atoms": "Si2–N3", "group": "NH(Si)", "length_ang": 1.734, "bond_order": 0.78, "charge": -1.16, "hydrogen_bonds_accepted": 0, "angle_from_the_leaving_atom": 121}, {"atoms": "Si2–N5", "group": "NH(Si)", "length_ang": 1.737, "bond_order": 0.76, "charge": -1.17, "hydrogen_bonds_accepted": 0, "angle_from_the_leaving_atom": 114}, {"atoms": "Si2–O17", "group": "OH", "length_ang": 1.731, "bond_order": 0.59, "charge": -0.9, "hydrogen_bonds_accepted": 1, "angle_from_the_leaving_atom": 93}], "other_changing_bonds": [{"atoms": "N7–H36", "length_ang": 1.417, "bond_order": 0.31}, {"atoms": "O13–H36", "length_ang": 1.126, "bond_order": 0.52}]}, "intermediate 2", "saddle 3", "the products' complex"], "barrier_at_25_C_kJ_per_mol": {"ωB97M-V": 33.6, "PBE0-D3(BJ)": 35.0, "r²SCAN-D4": 30.0, "LC-ωPBE-D3(BJ)": 30.2, "ωB97M-V in C-PCM": 55.1}}, "other_minima": [{"point": "intermediate 4", "what": "an adduct", "molecules": "Si₄H₁₇PN₄O₄ + 4 H₂O", "free_energy_at_25_C_kJ_per_mol": {"ωB97M-V": -19.4, "PBE0-D3(BJ)": -22.9, "r²SCAN-D4": -21.3, "ωB97M-V in C-PCM": -7.2}, "energy_without_thermal_terms_by_ωB97M-V_kJ_per_mol": -104.7, "note": "It's the same molecule as intermediate 6, but for its conformer and any protons away from the centre, with a like group named as the one that leaves. So no saddle need be crossed between them.", "centre": "Si2", "centre's_charge": 1.73, "centre's_neighbours": [{"atoms": "Si2–N7", "group": "NH₂(Si), which leaves", "length_ang": 2.021, "bond_order": 0.41, "charge": -0.93, "hydrogen_bonds_accepted": 0}, {"atoms": "Si2–N1", "group": "NH₃", "length_ang": 1.952, "bond_order": 0.47, "charge": -0.77, "hydrogen_bonds_accepted": 0, "angle_from_the_leaving_atom": 175}, {"atoms": "Si2–N3", "group": "NH(Si)", "length_ang": 1.74, "bond_order": 0.74, "charge": -1.18, "hydrogen_bonds_accepted": 0, "angle_from_the_leaving_atom": 90}, {"atoms": "Si2–N5", "group": "NH(Si)", "length_ang": 1.722, "bond_order": 0.81, "charge": -1.17, "hydrogen_bonds_accepted": 0, "angle_from_the_leaving_atom": 90}, {"atoms": "Si2–O14", "group": "O(P)", "length_ang": 1.666, "bond_order": 0.65, "charge": -0.98, "hydrogen_bonds_accepted": 0, "angle_from_the_leaving_atom": 86}]}, {"point": "intermediate 5", "what": "an adduct", "molecules": "Si₄H₁₉PN₄O₅ + 3 H₂O", "free_energy_at_25_C_kJ_per_mol": {"ωB97M-V": -41.4, "PBE0-D3(BJ)": -37.9, "r²SCAN-D4": -39.1, "LC-ωPBE-D3(BJ)": -52.3, "ωB97M-V in C-PCM": -26.0}, "energy_without_thermal_terms_by_ωB97M-V_kJ_per_mol": -136.2, "centre": "Si2", "centre's_charge": 1.7, "centre's_neighbours": [{"atoms": "Si2–N7", "group": "NH₂(Si), which leaves", "length_ang": 1.981, "bond_order": 0.45, "charge": -0.93, "hydrogen_bonds_accepted": 0}, {"atoms": "Si2–N1", "group": "NH₃", "length_ang": 1.968, "bond_order": 0.47, "charge": -0.75, "hydrogen_bonds_accepted": 0, "angle_from_the_leaving_atom": 87}, {"atoms": "Si2–N3", "group": "NH₂(Si)", "length_ang": 2.007, "bond_order": 0.42, "charge": -0.92, "hydrogen_bonds_accepted": 0, "angle_from_the_leaving_atom": 172}, {"atoms": "Si2–N5", "group": "NH(Si)", "length_ang": 1.787, "bond_order": 0.66, "charge": -1.17, "hydrogen_bonds_accepted": 0, "angle_from_the_leaving_atom": 94}, {"atoms": "Si2–O14", "group": "O(P)", "length_ang": 1.758, "bond_order": 0.53, "charge": -0.99, "hydrogen_bonds_accepted": 0, "angle_from_the_leaving_atom": 89}, {"atoms": "Si2–O17", "group": "OH", "length_ang": 1.728, "bond_order": 0.61, "charge": -0.92, "hydrogen_bonds_accepted": 0, "angle_from_the_leaving_atom": 92}]}, {"point": "intermediate 6", "what": "an adduct", "molecules": "Si₄H₁₇PN₄O₄ + 4 H₂O", "free_energy_at_25_C_kJ_per_mol": {"ωB97M-V": -22.6, "PBE0-D3(BJ)": -21.9, "r²SCAN-D4": -23.7, "LC-ωPBE-D3(BJ)": -31.9, "ωB97M-V in C-PCM": -5.2}, "energy_without_thermal_terms_by_ωB97M-V_kJ_per_mol": -104.0, "note": "It's the same molecule as intermediate 4, but for its conformer and any protons away from the centre, with a like group named as the one that leaves. So no saddle need be crossed between them.", "centre": "Si2", "centre's_charge": 1.73, "centre's_neighbours": [{"atoms": "Si2–N7", "group": "NH(Si), which leaves", "length_ang": 1.724, "bond_order": 0.79, "charge": -1.18, "hydrogen_bonds_accepted": 0}, {"atoms": "Si2–N1", "group": "NH₃", "length_ang": 1.97, "bond_order": 0.46, "charge": -0.76, "hydrogen_bonds_accepted": 0, "angle_from_the_leaving_atom": 91}, {"atoms": "Si2–N3", "group": "NH(Si)", "length_ang": 1.727, "bond_order": 0.78, "charge": -1.18, "hydrogen_bonds_accepted": 0, "angle_from_the_leaving_atom": 122}, {"atoms": "Si2–N5", "group": "NH₂(Si)", "length_ang": 2.01, "bond_order": 0.42, "charge": -0.93, "hydrogen_bonds_accepted": 0, "angle_from_the_leaving_atom": 93}, {"atoms": "Si2–O14", "group": "O(P)", "length_ang": 1.677, "bond_order": 0.64, "charge": -0.97, "hydrogen_bonds_accepted": 0, "angle_from_the_leaving_atom": 117}]}], "ways_into_side_wells": [{"from": "the reactants' complex", "to": "an adduct", "point": "saddle 6", "what": "Between the two ends of its descents, Si2–O14 forms.", "unstable_mode_per_cm": "60i", "that_mode_mostly_changes": ["Si2–O14"], "free_energy_at_25_C_kJ_per_mol": {"ωB97M-V": 20.2, "PBE0-D3(BJ)": 19.8, "r²SCAN-D4": 20.9, "LC-ωPBE-D3(BJ)": 16.8, "ωB97M-V in C-PCM": 29.7}, "energy_without_thermal_terms_by_ωB97M-V_kJ_per_mol": -59.4, "centre": "Si2", "centre's_charge": 1.73, "centre's_neighbours": [{"atoms": "Si2–N7", "group": "NH(Si), which leaves", "length_ang": 1.712, "bond_order": 0.82, "charge": -1.16, "hydrogen_bonds_accepted": 0}, {"atoms": "Si2–N1", "group": "NH₃", "length_ang": 1.857, "bond_order": 0.54, "charge": -0.77, "hydrogen_bonds_accepted": 0, "angle_from_the_leaving_atom": 115}, {"atoms": "Si2–N3", "group": "NH(Si)", "length_ang": 1.712, "bond_order": 0.8, "charge": -1.17, "hydrogen_bonds_accepted": 0, "angle_from_the_leaving_atom": 125}, {"atoms": "Si2–N5", "group": "NH(Si)", "length_ang": 1.762, "bond_order": 0.71, "charge": -1.19, "hydrogen_bonds_accepted": 0, "angle_from_the_leaving_atom": 100}, {"atoms": "Si2–O14", "group": "O(P)", "length_ang": 2.25, "bond_order": 0.21, "charge": -1.01, "hydrogen_bonds_accepted": 0, "angle_from_the_leaving_atom": 78}]}, {"from": "an adduct", "to": "intermediate 4", "point": "saddle 7", "what": "Between the two ends of its descents, H28 moves from O12 to N7.", "unstable_mode_per_cm": "652i", "that_mode_mostly_changes": ["N7–H28", "O12–H28"], "free_energy_at_25_C_kJ_per_mol": {"ωB97M-V": 0.9, "PBE0-D3(BJ)": -7.7, "r²SCAN-D4": -6.8, "LC-ωPBE-D3(BJ)": -11.0, "ωB97M-V in C-PCM": 15.3}, "energy_without_thermal_terms_by_ωB97M-V_kJ_per_mol": -81.6, "centre": "Si2", "centre's_charge": 1.7, "centre's_neighbours": [{"atoms": "Si2–N7", "group": "NH(Si), which leaves", "length_ang": 1.803, "bond_order": 0.64, "charge": -1.08, "hydrogen_bonds_accepted": 1}, {"atoms": "Si2–N1", "group": "NH₃", "length_ang": 1.999, "bond_order": 0.44, "charge": -0.77, "hydrogen_bonds_accepted": 0, "angle_from_the_leaving_atom": 89}, {"atoms": "Si2–N3", "group": "NH(Si)", "length_ang": 1.722, "bond_order": 0.8, "charge": -1.17, "hydrogen_bonds_accepted": 0, "angle_from_the_leaving_atom": 114}, {"atoms": "Si2–N5", "group": "NH(Si)", "length_ang": 1.752, "bond_order": 0.76, "charge": -1.14, "hydrogen_bonds_accepted": 1, "angle_from_the_leaving_atom": 120}, {"atoms": "Si2–O14", "group": "O(P)", "length_ang": 1.816, "bond_order": 0.47, "charge": -0.97, "hydrogen_bonds_accepted": 0, "angle_from_the_leaving_atom": 93}], "other_changing_bonds": [{"atoms": "N7–H28", "length_ang": 1.371, "bond_order": 0.34}, {"atoms": "O12–H28", "length_ang": 1.143, "bond_order": 0.49}]}, {"from": "intermediate 4", "to": "an adduct", "point": "saddle 8", "what": "Between the two ends of its descents, Si2–O17 forms.", "unstable_mode_per_cm": "49i", "that_mode_mostly_changes": ["Si2–O17"], "free_energy_at_25_C_kJ_per_mol": {"ωB97M-V": 16.2, "PBE0-D3(BJ)": 19.2, "r²SCAN-D4": 16.5, "LC-ωPBE-D3(BJ)": 10.0, "ωB97M-V in C-PCM": 28.7}, "energy_without_thermal_terms_by_ωB97M-V_kJ_per_mol": -68.5, "centre": "Si2", "centre's_charge": 1.72, "centre's_neighbours": [{"atoms": "Si2–N7", "group": "NH₂(Si), which leaves", "length_ang": 1.958, "bond_order": 0.45, "charge": -0.92, "hydrogen_bonds_accepted": 0}, {"atoms": "Si2–N1", "group": "NH₃", "length_ang": 1.957, "bond_order": 0.48, "charge": -0.76, "hydrogen_bonds_accepted": 0, "angle_from_the_leaving_atom": 157}, {"atoms": "Si2–N3", "group": "NH(Si)", "length_ang": 1.76, "bond_order": 0.74, "charge": -1.16, "hydrogen_bonds_accepted": 0, "angle_from_the_leaving_atom": 90}, {"atoms": "Si2–N5", "group": "NH(Si)", "length_ang": 1.725, "bond_order": 0.74, "charge": -1.19, "hydrogen_bonds_accepted": 0, "angle_from_the_leaving_atom": 101}, {"atoms": "Si2–O14", "group": "O(P)", "length_ang": 1.719, "bond_order": 0.6, "charge": -0.97, "hydrogen_bonds_accepted": 0, "angle_from_the_leaving_atom": 83}, {"atoms": "Si2–O17", "group": "OH₂", "length_ang": 2.76, "bond_order": 0.09, "charge": -0.79, "hydrogen_bonds_accepted": 0, "angle_from_the_leaving_atom": 74}]}, {"from": "an adduct", "to": "an adduct", "point": "saddle 9", "what": "Between the two ends of its descents, H34 moves from O16 to O17.", "unstable_mode_per_cm": "652i", "that_mode_mostly_changes": ["O16–H34", "O17–H34"], "free_energy_at_25_C_kJ_per_mol": {"PBE0-D3(BJ)": 13.9, "r²SCAN-D4": 8.3, "LC-ωPBE-D3(BJ)": 6.4, "ωB97M-V in C-PCM": 38.9}, "energy_without_thermal_terms_by_ωB97M-V_kJ_per_mol": -73.2, "centre": "Si2", "centre's_charge": 1.67, "centre's_neighbours": [{"atoms": "Si2–N7", "group": "NH₂(Si), which leaves", "length_ang": 2.017, "bond_order": 0.43, "charge": -0.91, "hydrogen_bonds_accepted": 0}, {"atoms": "Si2–N1", "group": "NH₃", "length_ang": 2.002, "bond_order": 0.45, "charge": -0.75, "hydrogen_bonds_accepted": 0, "angle_from_the_leaving_atom": 85}, {"atoms": "Si2–N3", "group": "NH(Si)", "length_ang": 1.782, "bond_order": 0.67, "charge": -1.17, "hydrogen_bonds_accepted": 0, "angle_from_the_leaving_atom": 91}, {"atoms": "Si2–N5", "group": "NH(Si)", "length_ang": 1.829, "bond_order": 0.63, "charge": -1.14, "hydrogen_bonds_accepted": 1, "angle_from_the_leaving_atom": 90}, {"atoms": "Si2–O14", "group": "O(P)", "length_ang": 1.761, "bond_order": 0.54, "charge": -0.98, "hydrogen_bonds_accepted": 0, "angle_from_the_leaving_atom": 175}, {"atoms": "Si2–O16", "group": "OH", "length_ang": 1.869, "bond_order": 0.45, "charge": -0.76, "hydrogen_bonds_accepted": 1, "angle_from_the_leaving_atom": 87}], "other_changing_bonds": [{"atoms": "O16–H34", "length_ang": 1.231, "bond_order": 0.4}, {"atoms": "O17–H34", "length_ang": 1.199, "bond_order": 0.44}], "other_imaginary_modes_counted_as_real_per_cm": ["9i"]}, {"from": "an adduct", "to": "intermediate 5", "point": "saddle 10", "what": "Between the two ends of its descents, H39 moves from O10 to O16 and H40 moves from O16 to N7.", "unstable_mode_per_cm": "764i", "that_mode_mostly_changes": ["O16–H39", "O10–H39"], "free_energy_at_25_C_kJ_per_mol": {"ωB97M-V": 16.4, "PBE0-D3(BJ)": 12.2, "r²SCAN-D4": 4.3, "LC-ωPBE-D3(BJ)": 4.4, "ωB97M-V in C-PCM": 28.9}, "energy_without_thermal_terms_by_ωB97M-V_kJ_per_mol": -70.0, "centre": "Si2", "centre's_charge": 1.69, "centre's_neighbours": [{"atoms": "Si2–N7", "group": "NH(Si), which leaves", "length_ang": 1.837, "bond_order": 0.61, "charge": -1.13, "hydrogen_bonds_accepted": 1}, {"atoms": "Si2–N1", "group": "NH₃", "length_ang": 1.979, "bond_order": 0.46, "charge": -0.74, "hydrogen_bonds_accepted": 0, "angle_from_the_leaving_atom": 90}, {"atoms": "Si2–N3", "group": "NH(Si)", "length_ang": 1.796, "bond_order": 0.65, "charge": -1.17, "hydrogen_bonds_accepted": 0, "angle_from_the_leaving_atom": 96}, {"atoms": "Si2–N5", "group": "NH₂(Si)", "length_ang": 2.105, "bond_order": 0.36, "charge": -0.92, "hydrogen_bonds_accepted": 0, "angle_from_the_leaving_atom": 173}, {"atoms": "Si2–O14", "group": "O(P)", "length_ang": 1.818, "bond_order": 0.48, "charge": -0.97, "hydrogen_bonds_accepted": 0, "angle_from_the_leaving_atom": 93}, {"atoms": "Si2–O15", "group": "OH", "length_ang": 1.743, "bond_order": 0.58, "charge": -0.87, "hydrogen_bonds_accepted": 1, "angle_from_the_leaving_atom": 99}], "other_changing_bonds": [{"atoms": "N7–H40", "length_ang": 1.659, "bond_order": 0.17}, {"atoms": "O10–H39", "length_ang": 1.211, "bond_order": 0.42}, {"atoms": "O16–H39", "length_ang": 1.207, "bond_order": 0.42}, {"atoms": "O16–H40", "length_ang": 1.032, "bond_order": 0.66}]}], "net_reaction": {"about": "That bond's reaction with the neutral reagent, between separate molecules in the continuum with no explicit water, each at 1 mol/L but for water, which is pure. Against eight measured equilibria, ωB97M-V's net reactions are 28 kJ/mol (109%) too favourable for the four in which HF replaces a borate's OH, and 6 (47%) off on average for the rest.", "smiles": "N[Si](N[SiH3])(N[SiH3])N[SiH3] + O >> N[SiH3] + N[Si](O)(N[SiH3])N[SiH3]", "free_energy_at_25_C_kJ_per_mol": {"ωB97M-V": -39.2, "PBE0-D3(BJ)": -34.1, "r²SCAN-D4": -42.6, "LC-ωPBE-D3(BJ)": -31.7, "CCSD(T)": -39.2, "ωB97M-V in C-PCM": -44.3}, "energy_without_thermal_terms_by_ωB97M-V_kJ_per_mol": -21.9}, "other_saddles_or_held_points": {"about": "These are the structures' own B3LYP-D4 energies, with no thermal terms, above the reactants' complex. None is on the paths above.", "list": [{"between": ["intermediate 6", "an adduct"], "is_a_saddle": true, "energy_kJ_per_mol": 24.6, "changing_bonds_ang": ["N–H 1.31", "O–H 1.21"]}, {"between": ["intermediate 6", "an adduct"], "is_a_saddle": true, "energy_kJ_per_mol": 27.1, "changing_bonds_ang": ["Si–O 3.00"]}, {"between": ["intermediate 3", "intermediate 1"], "is_a_saddle": true, "energy_kJ_per_mol": 27.6, "changing_bonds_ang": ["O–H 1.17", "O–H 1.25"]}, {"between": ["intermediate 5", "an adduct"], "is_a_saddle": true, "energy_kJ_per_mol": 32.0, "changing_bonds_ang": ["N–H 1.36", "O–H 1.18"]}, {"between": ["an adduct", "an adduct"], "is_a_saddle": true, "energy_kJ_per_mol": 47.3, "changing_bonds_ang": ["Si–O 2.70"]}, {"between": ["intermediate 2", "an adduct"], "is_a_saddle": true, "energy_kJ_per_mol": 47.7, "changing_bonds_ang": ["Si–O 2.75"]}]}, "starts_in_the_search": 9315, "doubts": ["Some of these results are doubtful; see the notes after them."], "series": ["Si(NH₂)–NHSiH₃, with NH₂ or NHSiH₃ on the centre, in which what changes is the number of NHSiH₃ groups on the centre", "Si(NHSiH₃)₂(NH₂)–NHSiH₃ with each etchant"], "structures_ang": {"the separate cluster": ["N -1.683 1.967 0.838", "Si -0.598 0.756 0.290", "N 0.693 1.296 -0.725", "Si 1.184 0.576 -2.216", "N 0.126 0.011 1.661", "Si 1.791 -0.418 1.836", "N -1.451 -0.433 -0.621", "Si -1.485 -2.130 -0.303", "H -1.323 2.717 1.427", "H -2.371 2.342 0.186", "H 1.184 2.150 -0.459", "H 2.419 1.266 -2.667", "H 1.474 -0.873 -2.068", "H 0.166 0.707 -3.294", "H -0.473 -0.176 2.466", "H 2.691 0.764 1.925", "H 2.274 -1.250 0.705", "H 1.926 -1.196 3.094", "H -2.026 -0.116 -1.403", "H -2.265 -2.776 -1.390", "H -2.129 -2.464 0.996", "H -0.123 -2.722 -0.276"], "the reactants' complex": ["N -0.115 -1.716 0.084", "Si 1.256 -0.788 0.853", "N 1.078 0.833 0.405", "Si 0.797 2.180 1.459", "N 2.707 -1.431 0.246", "Si 4.036 -0.529 -0.421", "N 1.104 -1.021 2.531", "Si 2.390 -1.368 3.647", "O -0.256 -1.028 -2.626", "O -4.039 2.233 -1.880", "P -2.543 1.625 -1.818", "O -2.685 0.220 -2.346", "O -2.158 1.615 -0.274", "O -1.584 2.550 -2.508", "O -2.621 -0.682 0.986", "O -4.124 -1.629 -1.026", "O 0.919 1.502 -2.477", "H -0.036 -2.732 0.209", "H -1.037 -1.427 0.479", "H 1.062 1.060 -0.600", "H -0.396 1.986 2.320", "H 1.954 2.414 2.362", "H 0.603 3.379 0.610", "H 2.839 -2.443 0.285", "H 3.684 0.119 -1.709", "H 5.143 -1.488 -0.649", "H 4.487 0.534 0.511", "H 0.174 -0.928 2.945", "H 3.545 -0.467 3.412", "H 1.862 -1.158 5.016", "H 2.878 -2.766 3.530", "H -0.163 -1.528 -0.953", "H 0.312 -0.227 -2.669", "H -4.095 3.164 -1.607", "H -1.166 -0.646 -2.593", "H -2.379 0.780 0.232", "H -2.987 -0.688 1.883", "H -3.296 -1.107 0.393", "H -3.670 -0.941 -1.582", "H -5.064 -1.393 -1.045", "H 1.533 1.964 -3.066", "H 0.049 1.973 -2.551"], "saddle 1": ["N 2.437 -0.396 -0.982", "Si 1.054 0.207 0.191", "N 2.082 1.192 1.141", "Si 1.825 2.053 2.627", "N 0.565 -1.358 0.735", "Si 1.515 -2.398 1.755", "N 0.058 0.907 -1.013", "Si 0.329 2.372 -1.880", "O -0.662 -2.619 -1.551", "O -2.542 -0.824 -1.121", "P -3.252 -0.799 0.308", "O -2.269 -1.119 1.403", "O -4.276 -2.048 0.296", "O -4.007 0.496 0.384", "O -0.529 0.951 1.711", "O 1.109 -1.508 -3.377", "O -2.443 2.691 0.789", "H 2.985 0.377 -1.378", "H 2.025 -0.893 -1.792", "H 3.049 1.246 0.822", "H 3.155 2.639 2.954", "H 1.431 1.188 3.763", "H 0.865 3.177 2.514", "H -2.846 3.219 1.495", "H 0.964 -3.773 1.689", "H 2.911 -2.391 1.254", "H 1.530 -1.969 3.178", "H 0.768 -0.762 -3.895", "H -0.003 3.606 -1.117", "H -0.495 2.362 -3.113", "H 1.769 2.454 -2.237", "H -0.116 -2.357 -0.775", "H -1.875 -1.564 -1.287", "H -0.894 0.535 -1.064", "H 3.118 -1.028 -0.547", "H -0.438 -1.402 0.982", "H -1.187 0.218 1.793", "H -1.082 1.700 1.376", "H 1.568 -2.071 -4.019", "H -0.128 -2.294 -2.311", "H -3.067 1.933 0.645", "H -5.002 -1.952 -0.344"], "intermediate 1": ["N 0.028 1.631 -2.945", "Si 0.165 0.360 -1.389", "N 0.807 -0.832 -2.465", "Si 1.469 -2.398 -2.125", "N -1.512 0.560 -1.027", "Si -2.879 1.181 -1.880", "N 1.284 1.472 -0.579", "Si 2.994 1.148 -0.371", "O -2.878 -0.325 1.698", "O 1.101 1.788 4.057", "P 0.202 1.049 2.944", "O -1.169 0.791 3.490", "O 0.165 2.167 1.819", "O 0.955 -0.153 2.404", "O -1.443 -2.474 0.823", "O 0.138 -2.683 3.086", "O 0.386 -0.869 0.007", "H 0.958 1.780 -3.353", "H -0.315 2.565 -2.695", "H 0.829 -0.605 -3.457", "H 2.663 -2.357 -1.246", "H 1.883 -2.961 -3.437", "H 0.490 -3.333 -1.516", "H -1.794 0.184 -0.119", "H -4.104 0.731 -1.181", "H -2.902 0.693 -3.285", "H -2.892 2.668 -1.953", "H 1.165 2.436 -0.905", "H 3.173 -0.175 0.258", "H 3.729 1.163 -1.663", "H 3.559 2.207 0.500", "H -0.560 1.299 -3.718", "H -3.758 -0.403 2.094", "H 1.067 1.360 4.929", "H -2.301 0.083 2.395", "H 0.604 1.895 0.948", "H -0.936 -2.727 1.631", "H -2.074 -1.784 1.150", "H 0.909 -3.267 3.027", "H 0.488 -1.775 2.913", "H 0.667 -0.550 0.933", "H -0.362 -1.541 0.204"], "saddle 2": ["N 0.284 1.564 -2.939", "Si 0.228 0.300 -1.376", "N 0.985 -0.889 -2.367", "Si 1.478 -2.504 -1.961", "N -1.456 0.575 -1.162", "Si -2.727 1.258 -2.116", "N 1.313 1.440 -0.463", "Si 3.042 1.032 -0.230", "O -2.923 -0.094 1.543", "O 1.121 1.710 4.004", "P 0.208 1.031 2.849", "O -1.178 0.799 3.397", "O 0.258 2.080 1.717", "O 0.922 -0.246 2.384", "O -1.624 -2.368 0.803", "O -0.068 -2.694 3.061", "O 0.308 -0.874 0.040", "H 1.248 1.690 -3.269", "H -0.063 2.508 -2.739", "H 1.138 -0.664 -3.349", "H 2.558 -2.555 -0.947", "H 1.999 -3.097 -3.221", "H 0.359 -3.353 -1.483", "H -1.820 0.240 -0.266", "H -4.019 0.843 -1.522", "H -2.647 0.783 -3.522", "H -2.679 2.745 -2.165", "H 1.282 2.375 -0.886", "H 3.141 -0.351 0.264", "H 3.745 1.177 -1.524", "H 3.581 1.992 0.756", "H -0.238 1.226 -3.756", "H -2.327 0.249 2.264", "H 1.092 1.232 4.848", "H -3.819 -0.083 1.909", "H 0.790 1.725 0.652", "H -1.166 -2.633 1.638", "H -2.224 -1.634 1.086", "H 0.303 -1.786 2.923", "H -0.543 -2.649 3.904", "H 0.617 -0.596 0.999", "H -0.483 -1.504 0.223"], "intermediate 2": ["N -2.792 0.821 -0.759", "Si -0.961 0.014 -0.919", "N -1.431 -0.801 -2.387", "Si -1.878 -2.464 -2.544", "N -0.234 1.577 -0.970", "Si -0.834 3.202 -0.996", "N 0.860 -0.840 -1.022", "Si 1.573 -0.910 -2.675", "O -2.543 0.128 2.734", "O 0.577 -1.521 2.113", "P 0.920 -0.435 3.109", "O 2.167 -0.654 3.919", "O 0.974 0.977 2.345", "O -0.286 -0.188 4.122", "O -1.308 -0.800 0.479", "O 4.357 -0.558 2.301", "O 2.851 0.744 0.454", "H -3.461 0.050 -0.675", "H -3.104 1.368 -1.569", "H -1.861 -0.194 -3.089", "H -1.805 -2.864 -3.971", "H -0.932 -3.279 -1.744", "H -3.254 -2.762 -2.058", "H 0.784 1.578 -0.930", "H -1.777 3.415 -2.125", "H 0.333 4.102 -1.147", "H -1.568 3.559 0.248", "H 3.614 -0.606 2.960", "H 1.089 -2.123 -3.357", "H 3.043 -0.995 -2.500", "H 1.229 0.325 -3.402", "H -3.256 -0.477 2.987", "H -0.554 -1.139 1.055", "H 1.527 -0.369 -0.385", "H -2.937 1.400 0.075", "H 1.638 0.983 1.600", "H -2.216 -0.205 1.862", "H 0.784 -1.795 -0.653", "H 5.044 -0.026 2.729", "H -1.172 -0.079 3.662", "H 3.274 1.530 0.079", "H 3.524 0.313 1.043"], "saddle 3": ["N -3.018 0.835 -0.826", "Si -1.276 0.070 -1.024", "N -1.572 -0.884 -2.410", "Si -1.926 -2.578 -2.480", "N -0.421 1.527 -1.251", "Si -0.501 3.066 -0.452", "N 1.043 -0.955 -1.051", "Si 1.710 -1.148 -2.656", "O -2.630 0.136 2.694", "O 0.484 -1.430 1.985", "P 0.865 -0.340 2.963", "O 2.128 -0.569 3.746", "O 0.913 1.064 2.192", "O -0.315 -0.081 4.004", "O -1.396 -0.730 0.388", "O 4.374 -0.294 2.249", "O 2.883 1.032 0.400", "H -3.722 0.094 -0.735", "H -3.295 1.399 -1.638", "H -1.740 -0.364 -3.273", "H -1.807 -3.021 -3.890", "H -0.972 -3.327 -1.628", "H -3.299 -2.901 -2.003", "H 0.410 1.430 -1.837", "H -0.891 4.150 -1.392", "H 0.811 3.426 0.135", "H -1.526 2.974 0.615", "H 3.597 -0.405 2.860", "H 1.052 -2.290 -3.325", "H 3.178 -1.390 -2.644", "H 1.462 0.106 -3.411", "H -3.301 -0.504 2.977", "H -0.600 -1.039 0.938", "H 1.596 -0.325 -0.460", "H -3.130 1.431 0.003", "H 1.619 1.103 1.483", "H -2.317 -0.187 1.816", "H 0.946 -1.834 -0.539", "H 5.013 0.242 2.742", "H -1.217 -0.007 3.571", "H 3.233 1.905 0.170", "H 3.556 0.612 0.996"], "the products' complex": ["N -1.256 1.301 -0.056", "Si 0.354 0.859 -0.772", "N 1.170 -0.002 0.428", "Si 2.723 0.296 1.131", "N 1.162 2.290 -1.202", "Si 1.639 2.823 -2.788", "N -0.427 2.768 2.307", "Si -0.510 1.674 3.664", "O 1.393 -3.485 -0.439", "O -2.455 -0.903 1.079", "P -1.828 -2.268 1.008", "O -0.346 -2.353 1.257", "O -2.491 -3.262 2.087", "O -2.208 -2.966 -0.375", "O -0.052 0.017 -2.105", "O 1.397 -2.051 -2.719", "O -2.458 -1.296 -2.390", "H -1.087 1.932 0.771", "H -1.885 1.783 -0.708", "H 0.670 -0.824 0.805", "H 2.964 -0.759 2.143", "H 2.781 1.626 1.794", "H 3.811 0.260 0.120", "H 1.354 2.954 -0.449", "H 2.537 3.988 -2.611", "H 2.353 1.741 -3.507", "H 0.479 3.233 -3.621", "H -1.007 3.607 2.382", "H -0.026 2.252 4.948", "H -1.930 1.284 3.833", "H 0.315 0.487 3.347", "H 1.152 -4.416 -0.550", "H 0.716 -3.110 0.186", "H -1.765 0.458 0.327", "H 0.514 3.064 2.036", "H -3.462 -3.278 2.063", "H 0.520 -0.776 -2.373", "H -1.648 -0.737 -2.331", "H 0.981 -2.576 -3.419", "H 1.382 -2.629 -1.907", "H -3.199 -0.685 -2.254", "H -2.326 -2.320 -1.141"], "saddle 4": ["N 2.074 -0.370 -1.216", "Si 0.786 0.553 -0.042", "N 2.073 1.360 0.788", "Si 2.113 2.119 2.343", "N 0.233 -0.981 0.613", "Si 1.173 -2.092 1.565", "N -0.044 1.210 -1.419", "Si 0.436 1.814 -2.962", "O -1.257 -2.237 -1.423", "O -3.522 -1.066 -0.844", "P -3.610 -0.200 0.480", "O -2.759 1.070 0.344", "O -2.895 -1.136 1.561", "O -5.048 0.049 0.780", "O -0.498 1.428 1.111", "O 0.609 -1.777 -3.440", "O -1.578 0.202 3.437", "H 2.704 0.269 -1.712", "H 1.597 -0.930 -1.941", "H 2.994 1.302 0.356", "H 3.527 2.470 2.622", "H 1.615 1.231 3.424", "H 1.301 3.364 2.392", "H -1.012 0.703 2.815", "H 2.457 -2.360 0.872", "H 1.484 -1.586 2.927", "H 0.412 -3.358 1.705", "H 0.993 -2.587 -3.809", "H 1.917 1.831 -3.048", "H -0.077 3.195 -3.156", "H -0.075 0.995 -4.097", "H -0.652 -1.880 -0.725", "H -2.622 -1.458 -1.093", "H -1.009 1.471 -1.208", "H 2.685 -1.013 -0.704", "H -0.695 -0.907 1.036", "H -1.591 1.223 0.784", "H -0.440 2.398 1.083", "H 0.397 -1.226 -4.211", "H -0.759 -2.075 -2.254", "H -0.968 -0.366 3.933", "H -2.470 -0.651 2.332"], "intermediate 3": ["N 0.158 1.555 -2.949", "Si 0.423 0.166 -1.377", "N 0.901 -0.948 -2.620", "Si 1.432 -2.575 -2.386", "N -1.237 0.440 -0.932", "Si -2.435 1.638 -1.235", "N 1.588 1.352 -0.699", "Si 3.187 0.835 -0.186", "O -2.903 -0.896 1.786", "O 0.142 2.163 3.808", "P -0.177 1.349 2.482", "O -1.737 1.282 2.422", "O 0.343 2.344 1.406", "O 0.471 0.008 2.413", "O -1.174 -2.757 0.864", "O 0.031 -2.510 3.373", "O 0.760 -1.018 -0.154", "H 1.031 1.628 -3.480", "H -0.070 2.514 -2.669", "H 0.838 -0.673 -3.597", "H 1.704 -3.120 -3.746", "H 0.418 -3.461 -1.757", "H 2.687 -2.702 -1.602", "H -1.529 -0.202 -0.197", "H -3.605 1.355 -0.370", "H -2.889 1.644 -2.653", "H -1.950 3.018 -0.955", "H 1.665 2.228 -1.219", "H 3.155 0.272 1.181", "H 3.784 -0.167 -1.101", "H 4.047 2.045 -0.183", "H -0.559 1.268 -3.622", "H -2.169 0.391 2.132", "H -0.244 1.785 4.618", "H -3.601 -0.741 1.131", "H 0.836 1.933 0.575", "H -0.752 -2.848 1.749", "H -2.312 -1.598 1.393", "H 0.159 -1.558 3.148", "H -0.622 -2.515 4.089", "H 0.720 -0.691 0.769", "H -0.513 -2.236 0.350"], "saddle 5": ["N 0.154 1.555 -2.936", "Si 0.407 0.165 -1.374", "N 0.924 -0.936 -2.610", "Si 1.465 -2.560 -2.367", "N -1.253 0.433 -0.938", "Si -2.459 1.622 -1.248", "N 1.560 1.373 -0.668", "Si 3.180 0.845 -0.188", "O -2.909 -0.876 1.797", "O 0.203 2.146 3.800", "P -0.143 1.346 2.467", "O -1.711 1.304 2.436", "O 0.380 2.307 1.382", "O 0.464 -0.018 2.413", "O -1.196 -2.759 0.859", "O -0.009 -2.518 3.378", "O 0.750 -1.010 -0.150", "H 1.031 1.642 -3.460", "H -0.090 2.511 -2.657", "H 0.872 -0.661 -3.588", "H 1.761 -3.100 -3.724", "H 0.449 -3.452 -1.754", "H 2.709 -2.674 -1.567", "H -1.543 -0.204 -0.197", "H -3.627 1.333 -0.383", "H -2.909 1.618 -2.668", "H -1.982 3.006 -0.973", "H 1.644 2.238 -1.207", "H 3.150 0.257 1.167", "H 3.747 -0.134 -1.142", "H 4.033 2.058 -0.174", "H -0.552 1.260 -3.618", "H -2.151 0.423 2.147", "H -0.163 1.753 4.612", "H -3.611 -0.715 1.148", "H 0.903 1.873 0.483", "H -0.778 -2.851 1.746", "H -2.329 -1.582 1.400", "H 0.131 -1.568 3.149", "H -0.672 -2.513 4.084", "H 0.699 -0.694 0.777", "H -0.532 -2.242 0.348"], "intermediate 4": ["N 0.422 -2.108 0.024", "Si -0.150 -0.376 -0.673", "N 0.027 -0.917 -2.317", "Si -1.231 -1.122 -3.487", "N -1.667 -0.420 0.140", "Si -2.607 -1.640 0.938", "N -0.575 1.484 -1.338", "Si 0.568 2.129 -2.570", "O 3.361 -2.050 -0.313", "O 2.080 2.342 1.137", "P 1.975 0.758 1.301", "O 3.367 0.203 1.272", "O 1.121 0.421 2.502", "O 1.226 0.296 -0.015", "O -1.226 1.651 2.958", "O -0.410 3.278 0.975", "O 0.576 -2.170 2.979", "H 0.389 -2.195 1.056", "H 1.420 -2.244 -0.215", "H 0.809 -1.559 -2.466", "H -1.999 -2.385 -3.312", "H -0.650 -1.131 -4.852", "H -2.184 0.007 -3.353", "H -2.181 0.460 0.111", "H -2.359 -1.710 2.402", "H -2.307 -2.974 0.365", "H -4.041 -1.320 0.732", "H -0.601 2.129 -0.525", "H 0.032 1.787 -3.902", "H 1.915 1.575 -2.365", "H 0.595 3.601 -2.404", "H 3.436 -1.259 0.278", "H 3.839 -2.754 0.148", "H -0.826 2.814 1.749", "H -0.091 -2.902 -0.367", "H -0.293 -2.209 3.407", "H -1.525 1.512 -1.727", "H -0.367 1.162 2.847", "H 1.186 2.790 1.088", "H -0.633 4.217 1.057", "H -1.192 2.028 3.850", "H 0.772 -1.202 2.883"], "intermediate 5": ["N 1.330 -1.390 0.176", "Si -0.166 -0.353 -0.573", "N -1.254 -1.091 0.944", "Si -2.127 -2.631 0.665", "N -1.541 0.588 -1.217", "Si -2.095 2.092 -0.596", "N 1.118 0.384 -1.889", "Si 0.386 1.084 -3.369", "O 3.085 -1.798 -2.207", "O 2.301 2.324 0.039", "P 1.461 1.706 1.122", "O 2.172 0.728 2.041", "O 0.809 2.888 1.981", "O 0.206 0.984 0.506", "O -1.027 1.782 3.598", "O 0.303 -0.621 3.415", "O -0.436 -1.765 -1.533", "H 1.814 -0.890 0.937", "H 2.034 -1.621 -0.538", "H -0.692 -1.131 1.815", "H -2.950 -2.889 1.872", "H -3.011 -2.482 -0.505", "H -1.135 -3.712 0.512", "H -2.215 0.103 -1.806", "H -3.316 2.464 -1.367", "H -1.126 3.205 -0.745", "H -2.498 2.047 0.840", "H 1.678 1.118 -1.416", "H 1.507 1.235 -4.333", "H -0.599 0.149 -3.941", "H -0.168 2.418 -3.081", "H 1.089 -0.176 2.992", "H 4.024 -1.574 -2.303", "H 0.639 -1.101 4.185", "H 1.026 -2.291 0.553", "H -1.936 -0.351 1.144", "H 1.805 -0.339 -2.165", "H -1.815 1.710 3.036", "H 0.125 2.547 2.629", "H -0.650 0.868 3.623", "H 2.940 -2.545 -2.808", "H -1.094 -1.675 -2.233"], "intermediate 6": ["N 1.229 -1.536 0.886", "Si -0.101 -0.715 -0.313", "N 0.779 -1.181 -1.724", "Si 1.603 -2.640 -2.150", "N -1.372 0.349 -1.450", "Si -2.485 1.478 -0.585", "N -1.356 -1.704 0.335", "Si -2.832 -2.288 -0.353", "O 3.850 -0.395 -0.071", "O 0.582 3.127 1.079", "P 1.339 1.741 0.897", "O 2.314 1.904 -0.242", "O 1.885 1.245 2.207", "O 0.171 0.761 0.434", "O 0.828 1.917 -2.579", "O -1.204 2.934 3.030", "O -0.208 0.474 3.762", "H 1.065 -1.273 1.863", "H 2.188 -1.221 0.658", "H 0.658 -0.565 -2.528", "H 3.080 -2.468 -2.233", "H 1.134 -3.120 -3.473", "H 1.321 -3.669 -1.119", "H -1.861 -0.213 -2.156", "H -2.730 1.001 0.786", "H -3.750 1.513 -1.352", "H -1.848 2.807 -0.593", "H -1.116 -2.199 1.194", "H -2.616 -2.874 -1.702", "H -3.382 -3.318 0.558", "H -3.832 -1.201 -0.522", "H 3.391 0.462 -0.236", "H 4.016 -0.765 -0.950", "H -0.972 2.026 3.353", "H 1.238 -2.560 0.860", "H 0.602 0.668 3.221", "H -0.718 0.946 -1.997", "H 0.589 2.835 -2.776", "H -2.107 2.859 2.684", "H -0.113 3.110 1.807", "H 1.414 1.972 -1.784", "H -0.670 -0.227 3.277"], "saddle 6": ["N -0.881 1.565 0.703", "Si -0.763 -0.272 0.955", "N 0.865 -0.797 0.881", "Si 1.825 -1.266 2.237", "N -1.063 -0.318 2.691", "Si -0.838 0.741 4.028", "N -2.106 -1.167 0.384", "Si -2.489 -1.757 -1.199", "O 1.840 -2.075 -2.741", "O -1.247 1.500 -3.083", "P -0.015 0.875 -2.283", "O 0.754 0.155 -3.457", "O 0.801 1.978 -1.653", "O -0.514 -0.142 -1.277", "O 3.832 -1.144 -1.191", "O -3.036 2.196 -1.182", "O 3.177 1.409 -0.518", "H -0.116 1.910 0.094", "H -1.756 1.820 0.206", "H 1.300 -0.872 -0.036", "H 1.248 -2.393 3.013", "H 3.141 -1.706 1.702", "H 2.072 -0.152 3.189", "H -3.790 1.584 -1.183", "H 0.023 0.153 5.088", "H -2.126 1.113 4.675", "H -0.195 1.984 3.528", "H -2.740 -1.484 1.117", "H -2.997 -0.754 -2.164", "H -1.446 -2.595 -1.840", "H -3.643 -2.678 -0.950", "H 1.196 -2.546 -2.189", "H 1.179 -0.734 -3.190", "H 3.603 -0.213 -0.933", "H -0.850 2.110 1.570", "H 2.305 1.632 -0.943", "H -1.489 -1.205 2.972", "H 2.566 -1.792 -2.120", "H -3.428 3.083 -1.197", "H -1.954 1.828 -2.463", "H 3.946 -1.616 -0.352", "H 3.809 2.040 -0.892"], "saddle 7": ["N -0.639 -2.263 -0.870", "Si -0.669 -0.268 -0.747", "N -1.204 -0.159 -2.379", "Si -1.506 1.281 -3.296", "N -1.703 -0.414 0.660", "Si -3.171 0.533 0.811", "N 1.124 -0.281 -0.555", "Si 2.139 -0.541 -1.983", "O 2.433 0.977 2.566", "O 0.018 3.956 -0.829", "P 0.109 2.703 -0.040", "O 1.548 2.101 0.084", "O -0.393 3.012 1.437", "O -0.762 1.541 -0.612", "O 2.818 -1.624 1.819", "O 0.511 -3.115 1.654", "O -0.302 0.743 2.877", "H -0.244 -2.685 -0.006", "H -1.578 -2.654 -0.992", "H -1.389 -1.024 -2.884", "H -2.614 2.114 -2.767", "H -0.308 2.142 -3.442", "H -1.900 0.818 -4.654", "H -1.862 -1.368 0.986", "H -3.778 0.838 -0.507", "H -2.955 1.806 1.531", "H -4.122 -0.295 1.594", "H 1.461 0.990 -0.168", "H 3.537 -0.644 -1.506", "H 1.770 -1.782 -2.704", "H 1.979 0.626 -2.874", "H 2.341 1.505 1.749", "H 1.496 0.850 2.835", "H -0.358 2.232 2.059", "H -0.079 -2.618 -1.650", "H 3.527 -1.680 1.162", "H -0.755 0.205 2.178", "H 1.444 -0.876 0.221", "H 1.362 -2.620 1.720", "H 0.751 -4.046 1.770", "H 2.757 -0.666 2.070", "H -0.836 0.652 3.681"], "saddle 8": ["N 1.703 1.090 0.161", "Si -0.200 0.679 0.363", "N -0.606 2.317 -0.140", "Si -1.941 3.121 -0.881", "N -0.385 0.735 2.077", "Si -0.942 2.079 2.995", "N -1.977 0.075 -0.193", "Si -2.454 -1.596 0.321", "O 0.149 -3.684 -2.408", "O 2.540 -1.765 -0.394", "P 1.350 -2.008 0.505", "O 0.678 -3.415 0.182", "O 1.604 -1.965 1.986", "O 0.209 -0.971 0.106", "O 1.779 -1.549 -2.920", "O 2.957 0.262 2.733", "O -0.094 0.388 -2.380", "H 2.149 0.484 -0.536", "H 2.203 0.912 1.052", "H 0.158 2.980 -0.009", "H -2.083 2.816 -2.331", "H -1.737 4.581 -0.723", "H -3.228 2.732 -0.243", "H -0.098 -0.091 2.601", "H -0.061 3.274 2.893", "H -0.983 1.662 4.421", "H -2.308 2.517 2.602", "H -1.972 0.102 -1.223", "H -3.936 -1.569 0.372", "H -2.014 -2.540 -0.716", "H -1.925 -1.887 1.662", "H 0.458 -3.550 -0.789", "H -0.768 -3.406 -2.561", "H 2.514 -0.604 2.536", "H 1.919 2.054 -0.105", "H 0.603 -0.248 -2.662", "H -2.701 0.739 0.108", "H 2.510 -1.507 -3.555", "H 2.186 -1.613 -2.008", "H 3.905 0.082 2.652", "H 0.704 -2.941 -2.751", "H 0.137 1.228 -2.800"], "saddle 9": ["N -1.999 1.163 0.257", "Si -0.232 0.415 0.827", "N 1.430 -0.055 1.267", "Si 2.427 -1.151 0.396", "N -1.129 -0.583 2.071", "Si -0.278 -1.597 3.193", "N -0.170 1.977 2.102", "Si 0.560 3.551 1.591", "O 1.523 -0.173 -3.792", "O -2.318 -2.135 0.183", "P -1.393 -1.717 -1.062", "O -2.188 -0.816 -1.994", "O -0.813 -2.955 -1.689", "O -0.265 -0.855 -0.393", "O 0.641 -2.728 -3.918", "O 0.342 1.600 -0.498", "O -0.505 1.121 -2.723", "H -1.946 2.147 -0.024", "H -2.361 0.657 -0.567", "H 1.911 0.436 2.017", "H 3.759 -1.151 1.065", "H 1.947 -2.555 0.374", "H 2.657 -0.752 -1.022", "H -1.931 -0.135 2.520", "H 0.697 -0.889 4.068", "H 0.424 -2.702 2.502", "H -1.301 -2.198 4.094", "H -1.119 2.151 2.457", "H -0.333 4.167 0.593", "H 0.619 4.396 2.807", "H 1.922 3.296 1.091", "H 2.200 -0.189 -3.096", "H 1.216 -1.117 -3.863", "H -0.091 1.385 -1.630", "H -2.729 1.103 0.971", "H -1.193 0.401 -2.576", "H 0.324 1.635 2.936", "H 0.047 -2.870 -4.670", "H 1.306 1.543 -0.591", "H -1.988 -1.648 1.013", "H 0.067 -2.826 -3.107", "H 0.265 0.654 -3.180"], "saddle 10": ["N -0.867 -2.095 -0.200", "Si -0.340 -0.195 -0.377", "N -0.236 -0.329 -2.164", "Si -0.240 0.942 -3.314", "N -2.405 0.153 -0.588", "Si -3.453 0.346 0.849", "N 1.406 -0.662 -0.052", "Si 2.434 -1.175 -1.354", "O 0.444 -3.294 2.135", "O 0.746 1.555 2.629", "P -0.073 0.254 2.751", "O 0.665 -0.905 3.344", "O -1.282 0.585 3.750", "O -0.740 -0.086 1.393", "O -0.137 1.533 -0.488", "O 2.628 1.415 1.125", "O 2.007 3.115 -0.852", "H -0.566 -2.656 -1.002", "H -1.868 -2.275 -0.097", "H -0.396 -1.242 -2.583", "H -0.264 0.323 -4.670", "H -1.428 1.841 -3.227", "H 0.957 1.820 -3.252", "H -2.419 1.020 -1.137", "H -3.021 1.542 1.596", "H -3.413 -0.892 1.647", "H -4.841 0.563 0.366", "H 1.529 -1.264 0.767", "H 2.770 -0.058 -2.267", "H 3.711 -1.632 -0.730", "H 1.933 -2.322 -2.159", "H 1.339 -3.572 1.893", "H 0.562 -2.430 2.610", "H 2.490 2.935 -1.673", "H -0.415 -2.522 0.629", "H -1.793 1.379 3.518", "H -2.788 -0.551 -1.229", "H -0.370 2.005 0.322", "H 1.718 1.544 1.908", "H 2.244 0.609 0.606", "H 1.210 2.521 -0.885", "H 2.563 2.156 0.463"]}, "notes_on_the_results": {"doubts": ["A side branch leads to intermediate 4, intermediate 5 and intermediate 6, with another of the molecules bound to the centre. By a scan on the learned potential, with ωB97M-V's energy at its top, or by our calculation of a like case, in which that molecule is the etchant, breaking the named bond from there, or one like it, is easier than returning to the path. That rival reaction may well be the main one, and the barrier leaves its branch out."]}, "run_times": ["search by a learned potential (OrbMol-v2) plus a model of solvation (42 atoms): 1,534 s on 32 vCPUs (Intel Xeon).", "convergence of saddles, with the descents to their ends, by B3LYP-D4 in C-PCM water, in PySCF, 16 runs (42 atoms): 677 to 2,676 s each on 16 vCPUs (AMD EPYC, Intel Xeon).", "relaxation of the lowest candidates by B3LYP-D4 in C-PCM water, in PySCF, 11 runs (42 atoms): 138 to 1,595 s each on 16 vCPUs (AMD EPYC, Intel Xeon).", "vibrations by B3LYP-D4 in C-PCM water, in PySCF, 36 runs (42 atoms): 1,140 to 2,351 s each on 32 vCPUs (AMD EPYC, Intel Xeon).", "def2-TZVPD single points in PySCF, in four functionals in SMD water, and in ωB97M-V also in C-PCM and a vacuum, 21 runs (42 atoms): 804 to 1,269 s each on 16 vCPUs (AMD EPYC, Intel Xeon).", "search by a learned potential (OrbMol-v2) plus a model of solvation, 4 runs (18 to 22 atoms): 270 to 636 s each on 16 vCPUs (AMD EPYC, Intel Xeon).", "relaxation of the lowest candidates by B3LYP-D4 in C-PCM water, in PySCF, 4 runs (18 to 22 atoms): 146 to 413 s each on 8 vCPUs (AMD EPYC).", "vibrations by B3LYP-D4 in C-PCM water, in PySCF, 4 runs (18 to 22 atoms): 224 to 444 s each on 16 vCPUs (AMD EPYC, Intel Xeon).", "def2-TZVPD single points in PySCF, in four functionals in SMD water, and in ωB97M-V also in C-PCM and a vacuum, 6 runs (3 to 22 atoms): 18 to 464 s each on 4 vCPUs (AMD EPYC, Intel Xeon).", "search by a learned potential (OrbMol-v2) plus a model of solvation, 2 runs (3 to 7 atoms): 10 to 22 s each on 4 vCPUs (AMD EPYC).", "relaxation of the lowest candidates by B3LYP-D4 in C-PCM water, in PySCF, 2 runs (3 to 7 atoms): 17 to 19 s each on 4 vCPUs (AMD EPYC).", "vibrations by B3LYP-D4 in C-PCM water, in PySCF, 2 runs (3 to 7 atoms): 7 to 32 s each on 4 vCPUs (AMD EPYC)."]}